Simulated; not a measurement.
{"formula": "CaYIrAg", "space_group": "P4mm", "property": "Mössbauer parameters", "of": {"nucleus": "193Ir"}, "method": {"name": "r²SCAN", "program": "dft", "known_error": "These runs use the DFT code's usual PAW data, as the ground state did."}, "notes": ["The hyperfine field rests on the calculated magnetic order, leaves out its orbital and dipolar parts, which can be as large, and isn't given as a value. It has hardly been tested at this nucleus, and may be several times off.", "Spin–orbit coupling is left out, which can move the gradients at and beside Ir. In our tests it moved some heavy elements' by next to nothing, and Bi's in Bi₂Se₃ by over half.", "The gradients are those of the magnetic state, whose order, uneven filling of the orbitals or slight distortion can give a site a gradient or an asymmetry that the structure's symmetry forbids."], "caution": "The crystal's structure or ground state is in some doubt; see the notes after the results.", "values": {"sites": {"Ir": {"isomer_shift_mm_per_s": 1.62, "quadrupole_splitting_mm_per_s": 0.64, "Vzz_1e21_V_per_m2": 4.17, "asymmetry": 0, "Vzz_axis": "along c", "contact_hyperfine_field_T": null}}}, "structure": {"cell": {"a": 3.457, "c": 7.414}, "sites": [["Ca", "1a", 0, 0, 0], ["Y", "1a", 0, 0, 0.4499], ["Ir", "1b", 0.5, 0.5, 0.247], ["Ag", "1b", 0.5, 0.5, 0.7199]], "relaxed_in": "r²SCAN", "starting_structure": "a calculated one from the Alexandria database"}, "ground_state": {"method": "r²SCAN", "program": "dft", "energy_above_hull_meV_per_atom": 95, "magnetic_order": "ferromagnetic", "kind_of_order_is_decided_in_this_method": false}, "notes_on_the_results": {"notes": ["The parameters are for atoms at rest. Velocities are for the γ ray of 73 keV. The splitting has the sign of eQVzz, for the ground level's tabulated quadrupole moment Q of +751 mb (Stone, IAEA, INDC(NDS)-0833, 2021).", "At Ir the calculation gives a contact hyperfine field of +60.4 T, counted as positive along the crystal's net spin moment.", "By Löwdin's projections in the DFT code, Ir's d orbitals hold 8.20 electrons, and dxy + dx²−y² − (dxz + dyz)/2 − dz² is −0.10, with z along the axis of Vzz. These counts move charge from anions to cations, so they compare only between sites with like neighbours, and to about 0.03 electron. A positive imbalance makes Vzz more positive, but uneven p orbitals, which aren't counted, often outweigh it.", "The isomer shift is against Ir metal, from the density at the nucleus by a straight line that is fitted to the measured shifts of 7 sites. So few sites make the known error itself unsure, and five of them are complex ions, which we calculated in salts of our own choice.", "The remaining notes are on the crystal's structure and ground state.", "The magnetic order is undecided, since the lowest states are too close to rank with confidence. DFT often gives a metal weak moments that the real one lacks, so this one's may not be real."]}, "run_times": {"this_property": ["r²SCAN single point with electric field gradients (4 atoms, 11,264 k-points, spin-polarised): 3.1 min on 16 vCPUs (Intel Xeon).", "r²SCAN single point with electric field gradients on a coarser k-mesh as a check (4 atoms, 4,536 k-points, spin-polarised): 3.3 min on 4 vCPUs (Intel Xeon).", "r²SCAN single point (4 atoms, 2,352 k-points, spin-polarised): 2.5 min on 4 vCPUs (AMD EPYC).", "Together these used 73 vCPU-minutes."]}}